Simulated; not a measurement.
{"formula": "Cs3CePu2Se6", "space_group": "C2/m", "property": "electric field gradients and quadrupole couplings", "method": {"name": "r²SCAN+rVV10", "program": "dft", "known_error": "In our tests on 74 crystals, none a known magnet or with a U, 83 quadrupole couplings lay typically 10% from the measured ones, but small ones can be far off, and in four salts with nearly degenerate d orbitals Fe's Mössbauer splittings were mostly 1.6 to 3 times too large."}, "notes": ["The gradients are for atoms at rest. Vzz is the tensor's principal value of largest size. A coupling is the size of eQVzz/h, for the isotope's tabulated quadrupole moment Q (Stone, IAEA, INDC(NDS)-0833, 2021). A site's number counts its element's sites in the structure's order.", "Spin–orbit coupling is left out, which can move the gradients at and beside Ce and Pu. In our tests it moved some heavy elements' by next to nothing, and Bi's in Bi₂Se₃ by over half.", "The gradients are those of the magnetic state, whose order, uneven filling of the orbitals or slight distortion can give a site a gradient or an asymmetry that the structure's symmetry forbids. Where it makes a site's atoms differ, the largest is given. An NQR line leaves out the hyperfine field of that order, which would split it.", "The remaining notes are on the crystal's structure and ground state.", "r²SCAN leaves the 4f electron of trivalent Ce at the Fermi level, which can make an insulator a metal. A partly filled 4f shell has several states in r²SCAN, and a calculation can end in one that is up to 0.1 eV per atom above the lowest.", "A partly filled 5f shell has several states in r²SCAN, and a calculation can end in one that is up to 0.1 eV per atom above the lowest, with another gap and another ranking of the magnetic orders.", "r²SCAN puts the filled 5f levels of plutonium too high and the empty ones too low, so the real gap may be much wider than r²SCAN's.", "r²SCAN+rVV10 can choose the wrong magnetic order, or give one to a crystal that really has none."], "caution": "The crystal's structure or ground state is in some doubt; see the notes after the results.", "values": {"sites": {"Cs1": {"Vzz_1e21_V_per_m2": -13.1, "asymmetry": 0.01, "Vzz_axis": "at 41° to its shortest bond (to Se)", "isotope": "133Cs", "quadrupole_coupling_size_MHz": 1.08, "highest_NQR_line_MHz": 0.232}, "Cs2": {"Vzz_1e21_V_per_m2": -12.9, "asymmetry": 0.02, "Vzz_axis": "at 44° to its shortest bond (to Se)", "isotope": "133Cs", "quadrupole_coupling_size_MHz": 1.07, "highest_NQR_line_MHz": 0.229}, "Ce": {"Vzz_1e21_V_per_m2": null}, "Pu": {"Vzz_1e21_V_per_m2": null}, "Se1": {"Vzz_1e21_V_per_m2": 1.32, "asymmetry": 0.26}, "Se2": {"Vzz_1e21_V_per_m2": -1.42, "asymmetry": 0.42}}}, "structure": {"cell": {"a": 7.516, "b": 13.152, "c": 8.664, "beta": 106.95}, "sites": [["Cs", "2a", 0, 0, 0], ["Cs", "4g", 0, 0.3344, 0], ["Ce", "2d", 0, 0.5, 0.5], ["Pu", "4h", 0, 0.167, 0.5], ["Se", "4i", 0.2247, 0, 0.6885], ["Se", "8j", 0.2317, 0.3315, 0.6895]], "relaxed_in": "r²SCAN+rVV10", "starting_structure": "a calculated one from the Alexandria database"}, "ground_state": {"method": "r²SCAN+rVV10", "program": "dft", "energy_above_hull_meV_per_atom": 2, "magnetic_order": "ferromagnetic", "kind_of_order_is_decided_in_this_method": false}, "notes_on_the_results": {"notes": ["In 10²¹ V/m², Vzz comes out as +4.28 (asymmetry 0.01) at Ce and +13.3 (asymmetry 0.04) at Pu. That isn't given as a value, since the f shell may be partly filled, and this calculation can't be relied on for which of its orbitals are filled.", "The remaining notes are on the crystal's structure and ground state.", "The ground state's moments on plutonium are the spins alone, without the orbital moments that spin–orbit coupling brings. The real moments on plutonium, and their order, may be quite different, or they may vanish.", "The magnetic order is undecided, since the lowest states are too close to rank with confidence."]}, "run_times": {"this_property": ["r²SCAN+rVV10 single point with electric field gradients (12 atoms, 120 k-points, spin-polarised): 11 min on 16 vCPUs (Intel Xeon)."]}}